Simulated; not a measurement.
{"material": "amorphous La₅₃Al₃₁Ti₁₆ oxide", "nominal_atomic_percent": {"Al": 12.02, "La": 20.54, "O": 61.24, "Ti": 6.2}, "how_its_cells_were_made": "The learned potential PET-MAD-S 1.6 cooled 6 melts of about 98 atoms (starting temperature 3500 to 4100 K) at 77 to 90 K/ps, with its pressure corrected to DFT's, to 45% of their starting temperature, and then to 300 K in a few ps. VASP, in r²SCAN+rVV10 without spin, then relaxed each glass's atoms and volume at 0 K. Springs kept the hot anions from pairing. So fast a quench leaves more disorder than a real glass has, and the composition may really crystallise or unmix.", "cell": "Number 2 of 6. One cell's values scatter about the glass's.", "atoms_in_the_cell": {"Al": 12, "La": 20, "O": 60, "Ti": 6}, "structure": {"method": "A learned potential's quench, last relaxed in r²SCAN+rVV10 by our DFT code.", "cubic_cell_side_angstrom": 11.236, "positions_angstrom": {"Al": [[4.64, 6.54, 10.33], [3.58, 2.5, 1.95], [11.22, 5.77, 0.79], [4.9, 8.89, 0.83], [2.45, 10.91, 1.73], [3.79, 5.25, 7.5], [1.28, 4.96, 9.28], [8.63, 4.39, 1.61], [8.46, 9.57, 7.27], [2.45, 4.42, 0.6], [6.58, 2.02, 1.29], [5.59, 10.35, 7.51]], "La": [[9.52, 4.01, 8.85], [1.44, 2.13, 7.65], [6.84, 4.38, 5.14], [1.02, 7.64, 5.68], [10.78, 9.85, 2.29], [2.33, 7.61, 1.7], [6.94, 6.93, 7.79], [3.73, 0.57, 10.26], [5.52, 5.27, 2.02], [7.9, 0.54, 9.53], [3.23, 8.68, 8.22], [3.03, 11.1, 4.84], [0.12, 2.12, 0.52], [2.39, 4.62, 4.4], [6.91, 0.1, 4.74], [8.37, 7.57, 10.96], [8.8, 7.5, 4.55], [4.67, 7.79, 4.74], [0.02, 10.37, 9.55], [5.76, 3.59, 9.78]], "O": [[10.82, 9.32, 4.66], [5.27, 2.61, 2.23], [5.25, 4.26, 7.21], [7.85, 8.9, 8.83], [11.05, 0.88, 2.57], [9.09, 10.36, 0.38], [11.23, 7.36, 1.59], [7.59, 2.76, 8.91], [9.63, 2.99, 2.0], [2.83, 2.64, 0.3], [2.63, 4.32, 8.41], [5.07, 10.08, 4.13], [3.16, 2.54, 5.91], [7.2, 11.0, 7.4], [5.38, 8.68, 7.0], [0.49, 3.47, 9.74], [0.83, 0.41, 5.94], [7.24, 3.6, 0.79], [2.33, 6.85, 3.75], [6.15, 2.21, 5.57], [4.78, 7.65, 2.11], [10.08, 1.22, 9.92], [8.13, 9.51, 5.53], [6.08, 1.4, 10.95], [7.83, 5.46, 2.78], [1.89, 9.68, 2.82], [3.21, 4.22, 2.27], [0.16, 5.8, 8.24], [7.33, 0.7, 2.21], [10.82, 5.85, 4.98], [9.45, 0.72, 4.71], [9.89, 10.63, 7.49], [4.86, 5.26, 4.16], [6.83, 6.82, 5.46], [6.56, 9.26, 0.49], [1.48, 5.83, 10.84], [8.68, 4.94, 6.62], [0.26, 3.17, 4.41], [2.82, 1.12, 2.65], [0.82, 4.36, 1.43], [9.56, 5.34, 0.42], [2.84, 9.05, 5.89], [6.36, 6.28, 10.47], [4.67, 0.29, 6.54], [1.25, 11.02, 0.42], [10.43, 8.2, 10.09], [8.92, 3.34, 4.54], [3.92, 10.32, 1.0], [4.45, 2.07, 8.58], [4.4, 6.5, 8.6], [9.47, 7.9, 6.97], [4.82, 10.26, 9.07], [0.83, 8.44, 8.02], [8.43, 9.17, 2.71], [8.89, 6.3, 9.09], [10.79, 3.26, 7.02], [4.01, 5.15, 11.22], [3.92, 8.04, 10.82], [1.97, 0.1, 8.8], [2.97, 6.13, 6.26]], "Ti": [[10.49, 10.85, 5.7], [4.75, 2.23, 6.74], [10.21, 2.19, 3.62], [10.44, 7.34, 8.46], [10.11, 4.26, 5.62], [7.7, 10.27, 1.5]]}}, "density": {"method": "The volume that VASP's r²SCAN+rVV10 gave after the learned potential's quench.", "known_error": "It was 4% from the measured density (root mean square) in 45 oxide glasses and dense films.", "g_per_cm3": 5.09}, "thermal_conductivity": {"method": "Calculated by the harmonic theory of Allen and Feldman, in r²SCAN+rVV10 without spin, by our plane-wave PAW DFT code. That relaxed the cell's atoms again at its volume, to 0.003 eV/Å, and found its force constants by perturbation theory, at 500 eV and Γ. They were interpolated to 4×4×4 wavevectors, with the long-ranged forces of the Born charges. A mode's diffusivity sums its couplings to the others by the heat flux, and we gave that sum's delta function a Gaussian's standard deviation of 1 meV, which is four spacings of the lower half of the modes. The modes have Bose–Einstein statistics, and the structure is frozen at every temperature. Anharmonicity, the long free paths of sound waves, any electrons' heat and a film's interfaces are left out.", "known_error": "It usually reads low, and it failed its check on films. For about 55 bulk oxide glasses at room temperature, it gave a median 0.8 of the measured value, and 0.65 to 1.1 for eight in ten. About a quarter of those were measured as diffusivities, which we multiplied by our own heat capacities. For 19 oxide and nitride films the median was 0.8 too, but that range was 0.5 to 1.6, and it predicted the changes between one laboratory's films no better than assuming none. In–Zn and In–Ga–Zn oxides read 0.45 to 0.75, and no oxide of Hf or Zr could be checked. Other temperatures are nearly unchecked, and the cold values can be much lower still, as Si₃N₄'s was at 100 K.", "cautions": ["Some of these results are doubtful; see the notes after them."], "at_300_k_w_per_m_k": 0.761, "along_x_y_and_z_at_300_k_w_per_m_k": [0.831, 0.79, 0.661], "by_temperature_w_per_m_k": {"100 K": 0.395, "150 K": 0.537, "200 K": 0.639, "250 K": 0.71, "300 K": 0.761, "400 K": 0.824, "500 K": 0.86, "600 K": 0.881}, "notes_on_the_results": {"cautions": ["In this cell, some interpolated modes away from Γ are imaginary, and are left out."]}}, "dielectric_response": {"method": "Perturbation theory in r²SCAN+rVV10 by our DFT code, on a shifted 2×2×2 mesh, with the ions' part from the harmonic modes at Γ. One soft mode can dominate that part in a cell.", "known_error": "These weren't themselves checked against measurements. In 356 oxide cells both constants were a median 2% above those of a method in VASP, whose static constant erred by about 25% against measured oxides. That one was 1.6 to 1.8 times too high for five of nine films with much La or Zr, and only 0.4 to 0.6 of the four highest measured constants, those of Nb₂O₅, SrTa₂O₆, LaLuO₃ and a bismuth borate.", "electronic_dielectric_constant": 3.87, "static_dielectric_constant": 20.0, "mean_born_charges_e": {"Al": 2.69, "La": 4.1, "O": -2.31, "Ti": 4.08}}, "run_times": ["r²SCAN+rVV10 relaxation, perturbation theory with a field and Allen–Feldman sums in our DFT code (98 atoms): 593 s on 16 vCPUs (AMD EPYC)."]}